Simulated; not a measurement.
{"formula": "BaV2Cl6", "space_group": "P-31m", "property": "Bader charges", "method": {"name": "r²SCAN+U+rVV10 (U = 1 eV on V), with Bader's analysis of the density", "program": "our DFT code", "known_error": "In our tests on over 100 crystals, our DFT code's and VASP's mean charges of an element differed by 0.01 e in the median, and by about 0.3 e at most, in perchlorates, where our DFT code's match a calculation with all the electrons."}, "notes": ["A Bader charge is not an oxidation state: in a salt it's usually smaller, and in an alloy it also counts how the atoms share the space.", "Our own script averages the atoms' charges, and gives any maximum of the density on a bond between two like atoms of a non-metal or metalloid to those atoms.", "The remaining notes are on the crystal's structure and ground state.", "In our tests on five chlorides and bromides, the gap in r²SCAN with a U was up to 1.5 eV too narrow.", "r²SCAN+U+rVV10 can choose the wrong magnetic order, or give one to a crystal that really has none."], "caution": "The crystal's structure or ground state is in some doubt; see the notes after the results.", "values": {"mean_charges_e": {"Ba": 1.65, "V": 1.45, "Cl": -0.76}, "mean_basin_volumes_Å3": {"Ba": 27.9, "V": 11.4, "Cl": 31.3}}, "structure": {"cell": {"a": 6.496, "c": 6.604}, "sites": [["Ba", "1a", 0, 0, 0], ["V", "2d", "1/3", "2/3", 0.5], ["Cl", "6k", 0.37, 0, 0.2854]], "relaxed_in": "r²SCAN+U+rVV10 (U = 1 eV on V)", "starting_structure": "a calculated one from the Alexandria database"}, "ground_state": {"method": "r²SCAN+U+rVV10", "program": "our DFT code", "energy_above_hull_meV_per_atom": 55, "magnetic_order": "ferromagnetic", "kind_of_order_is_decided_in_this_method": false}, "notes_on_the_results": {"notes": ["The remaining notes are on the crystal's structure and ground state.", "The magnetic order is undecided, since the lowest states are too close to rank with confidence.", "The gap depends on the order: in r²SCAN+U+rVV10 and on the same k-points, another state, with opposed spins and no net moment, has a gap that is 0.14 eV wider."]}, "run_times": {"this_property": ["Our DFT code, r²SCAN+U+rVV10 single point with Bader charges (9 atoms, 192 k-points, spin-polarised): 68 s on 4 vCPUs (Intel Xeon)."]}}